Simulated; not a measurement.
{"formula": "LaPO4", "space_group": "P2_1/c", "property": "Seebeck coefficient against doping and temperature", "of": {"carriers": "holes"}, "method": {"name": "Boltzmann equation at a constant relaxation time, on HSE06's bands with spin–orbit coupling, as our own script fitted them to its levels and r²SCAN's", "program": "The DFT code and BoltzTraP2 26.3.1"}, "notes": ["BoltzTraP2 interpolated the bands from 150 k-points that symmetry leaves distinct, and misses further points near the edges by about 1 meV.", "Each mass is that of one parabolic band with as many holes and the same conductivity or Seebeck coefficient.", "The values without an axis are for grains of all orientations side by side. In so low a symmetry the axes are the conductivity's principal ones, which are found anew at each doping and temperature.", "While one sign of carrier conducts, the coefficient depends on how the relaxation time changes with energy, and not on its length. The second set of values has scattering in proportion to the density of states, which in doped crystals missed measurements by more, nearly always falling short, and sometimes had the wrong sign.", "Doping only moves the Fermi level in the static crystal's bands, which is crude at 10²¹ per cm³. Phonon drag and polarons are left out, and whether the crystal can be so doped or so heated isn't calculated.", "The remaining notes are on the crystal's structure and ground state.", "The gap in r²SCAN is typically 20 to 30% too narrow, by our tests."], "caution": "Some of these results are doubtful; see the notes after them.", "structure": {"cell": {"a": 6.511, "b": 7.097, "c": 8.299, "beta": 126.42}, "sites": [["La", "4e", 0.1818, 0.16, 0.2826], ["P", "4e", 0.3078, 0.6638, 0.1953], ["O", "4e", 0.1173, 0.6693, 0.6195], ["O", "4e", 0.1958, 0.5078, 0.2506], ["O", "4e", 0.3293, 0.6075, 0.0264], ["O", "4e", 0.4186, 0.215, 0.1291]], "relaxed_in": "r²SCAN", "starting_structure": "a measured one from the Crystallography Open Database"}, "values": {"net_doping_per_cm3": [1e+18, 1e+19, 1e+20, 1e+21], "seebeck_coefficient_microvolt_per_K": {"300 K": [650, 453, 264, 119], "600 K": [761, 562, 366, 179], "900 K": [806, 608, 410, 215]}, "seebeck_coefficient_with_scattering_by_density_of_states_microvolt_per_K": {"300 K": [559, 361, 171, 26], "600 K": [676, 478, 282, 103], "900 K": [740, 542, 344, 155]}, "seebeck_coefficient_by_axis_microvolt_per_K": {"best conducting": {"300 K": [640, 442, 251, 95], "600 K": [737, 538, 341, 152], "900 K": [784, 585, 387, 192]}, "second": {"300 K": [656, 459, 277, 155], "600 K": [807, 609, 412, 220], "900 K": [838, 639, 441, 242]}, "third": {"300 K": [678, 480, 288, 135], "600 K": [756, 558, 361, 174], "900 K": [804, 605, 408, 213]}}, "conductivity_over_relaxation_time_1e18_per_ohm_m_s": {"300 K": [0.0082, 0.081, 0.77, 5.5], "600 K": [0.0047, 0.047, 0.46, 3.9], "900 K": [0.0032, 0.032, 0.32, 2.9]}, "conductivity_over_relaxation_time_by_axis_1e18_per_ohm_m_s": {"best conducting": {"300 K": [0.015, 0.15, 1.4, 9.0], "600 K": [0.0073, 0.073, 0.71, 5.6], "900 K": [0.0045, 0.044, 0.44, 3.8]}, "second": {"300 K": [0.0053, 0.053, 0.51, 4.5], "600 K": [0.004, 0.04, 0.4, 3.9], "900 K": [0.0033, 0.033, 0.33, 3.2]}, "third": {"300 K": [0.0045, 0.045, 0.42, 3.1], "600 K": [0.0028, 0.028, 0.27, 2.3], "900 K": [0.0019, 0.019, 0.18, 1.7]}}, "fermi_level_below_the_valence_band_top_eV": {"300 K": [-0.13, -0.07, -0.01, 0.07], "600 K": [-0.34, -0.22, -0.1, 0.03], "900 K": [-0.57, -0.4, -0.22, -0.03]}, "conductivity_mass_in_electron_masses": {"300 K": [3.5, 3.5, 3.7, 5.1], "600 K": [6.0, 6.0, 6.1, 7.2], "900 K": [8.8, 8.8, 8.9, 9.8]}, "seebeck_mass_in_electron_masses": {"300 K": [3.4, 3.4, 3.5, 4.4], "600 K": [4.0, 4.0, 4.0, 4.0], "900 K": [3.8, 3.8, 3.7, 3.6]}, "highest_power_factor_over_relaxation_time_1e10_W_per_m_K2_s": {"300 K": 7.9, "600 K": 13, "900 K": 13}, "doping_at_that_power_factor_per_cm3": {"300 K": 8e+20, "600 K": 1e+21, "900 K": 1e+21}, "seebeck_coefficient_at_that_power_factor_microvolt_per_K": {"300 K": 132, "600 K": 182, "900 K": 215}, "gap_of_these_bands_eV": 7.49}, "ground_state": {"method": "r²SCAN", "program": "dft", "energy_above_hull_meV_per_atom": 0, "magnetic_order": "none"}, "notes_on_the_results": {"notes": ["The bands are r²SCAN's, corrected by a fit to HSE06's own levels at 60 k-points. Near the edges the fit misses a point that is left out of it by about 28 meV, on average.", "The bands have a gap of 7.49 eV, against a gap of 5.34 eV in r²SCAN with spin–orbit coupling. HSE06 places f bands only roughly, so these results would be unreliable if the narrow f bands of La lay near a band edge, which this calculation doesn't tell.", "Within 0.3 eV of their top, the valence bands have maxima at the zone-boundary point k = (0.5, 0, 0) (one valley) and at a point near k = (0, 0.3, 0) (2 valleys, 0.30 eV lower). Here k is in the reciprocal axes of the conventional cell. Near the conduction band's bottom the fit misses one of HSE06's own levels by 115 meV. Valleys with a barrier of under 15 meV between them count as one.", "The highest power factor is sought among the dopings of 10¹⁷ to 10²¹ per cm³ that give the coefficient the carriers' own sign, and leave the Fermi level within 0.5 eV of the gap. At 900 K it is still rising at one of those limits.", "The remaining notes are on the crystal's structure and ground state.", "Only estimates put some other structures of this formula higher, so one may still be lower. They rest partly on a stored DFT result in the DFT code's r²SCAN, and partly on structures that a learned potential relaxed, and DFT didn't."], "on_the_method": {"known_error": "In our only tests with gaps over 1 eV in r²SCAN, on three oxides and TiCoSb, whose gaps reach 2.2 eV, it fell short of all 14 measured coefficients, typically by a third."}}, "run_times": {"this_property": ["r²SCAN+SOC single point with band energies, 6 runs (24 atoms, 36 k-points): from 13 s (bands at 5 k-points) to 89 s (bands at 68 k-points) on 16 vCPUs, summing to 5.0 min.", "Gaussian-process model of a hybrid's correction to the bands, 5 runs: 1 to 6 s each on 4 vCPUs (Intel Xeon), summing to 16 s.", "HSE06+SOC single point with band energies, 4 runs (24 atoms, 12 k-points, light settings): from 2.7 min to 3.2 min (both of those: bands at 12 k-points) on 16 vCPUs (AMD EPYC), summing to 12 min.", "BoltzTraP2, band interpolation and Boltzmann transport (24 atoms, 36 bands, 150 irreducible k-points): 9 s on 4 vCPUs (Intel Xeon).", "BoltzTraP2, band interpolation and search for valleys (24 atoms, 36 bands, 150 irreducible k-points): 3 s on 4 vCPUs (Intel Xeon).", "Together these used 4.5 vCPU-hours."]}}